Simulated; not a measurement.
{"formula": "Mg2Cu2Au3", "space_group": "Cmmm", "property": "orbital make-up of the electronic states", "method": {"name": "r²SCAN, with Löwdin's projections of the states", "program": "our DFT code", "known_error": "In our tests on 61 crystals, our DFT code and VASP agreed within 0.05 eV on a centre and 1 point on a share nine times in ten, but another choice of orbitals often changes a share by 10 to 60% of itself, and typically moves a centre by 0.1 eV, or by 0.3 for an early metal's d and 0.7 for a metal's p."}, "notes": ["Our DFT code projects the states on free atoms' orbitals, made orthogonal by Löwdin's method, and our own script averages over energy, so counts and shares are approximate.", "A shell's centre is the mean energy of the middle 80% of its filled states, over all its element's atoms, and its marks are the means around their 10% and 90% points. Its count includes its share of the bonds, so a formally empty shell has one too.", "Energies are from the Fermi level, and states are counted down to −12 eV. A shell may have gaps between its marks, so its centre is a mean and needn't be a level. Weight in a distant band can pull a mark far out, and the centre too.", "Densities of states are of both spins, and are converged to about 5%, except beside narrow peaks and in dips. Those at the Fermi level are averaged over about 0.1 eV, so beside a steep edge they take in its tail.", "These states are calculated without spin–orbit coupling, which would split Au 5d."], "caution": "Some of these results are doubtful; see the notes after them.", "structure": {"cell": {"a": 3.858, "b": 19.629, "c": 2.947}, "sites": [["Mg", "4i", 0, 0.079, 0], ["Cu", "4i", 0, 0.215, 0], ["Au", "2c", 0.5, 0, 0.5], ["Au", "4j", 0, 0.3404, 0.5]], "relaxed_in": "r²SCAN", "starting_structure": "a calculated one from the Alexandria database"}, "values": {"filled_shells": {"Cu 3d": {"electrons_per_atom": 9.8, "centre_eV": -2.67, "lower_mark_eV": -4.5, "upper_mark_eV": -1.8}, "Au 5d": {"electrons_per_atom": 9.8, "centre_eV": -5.0, "lower_mark_eV": -6.2, "upper_mark_eV": -3.1}}, "states_at_the_fermi_level_per_eV_per_atom": 0.29, "mean_states_per_eV_per_atom_in_ranges_from_the_fermi_level": {"−1.5 to 0 eV": 0.32, "−0.3 to 0 eV": 0.29, "0 to 0.3 eV": 0.29, "0 to 1.5 eV": 0.26}, "shares_at_the_fermi_level_percent": {"Au 5d": 10, "Cu 3d": 8, "the rest": 82}, "states_at_the_fermi_level_per_eV_per_atom_of_its_element": {"Cu 3d": 0.086, "Au 5d": 0.065}}, "ground_state": {"method": "r²SCAN", "program": "our DFT code", "energy_above_hull_meV_per_atom": 89, "magnetic_order": "none"}, "notes_on_the_results": {"notes": ["Within 1.5 eV of the Fermi level the density of states, per eV and atom and averaged over about 0.1 eV, is highest (0.50) at the lower end of that range. Within 1.5 eV of the Fermi level it is lowest (0.24) at +0.95 eV.", "The rest of the states lies in shells that aren't named, such as most elements' outer s, or in no orbital, as between the atoms. At the Fermi level it is so large that the named shells are a poor description. Most metals' empty p shells aren't projected on, so their neighbours' counts and shares take in part of that weight."]}, "run_times": {"this_property": ["Our DFT code, r²SCAN single point with density of states (7 atoms, 972 k-points, 6,358-point k-mesh for the density of states): 21 s on 16 vCPUs (AMD EPYC)."]}}